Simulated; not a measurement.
{"formula": "NdScO3", "space_group": "Pnma", "property": "the electronic and static permittivities, Born charges and optical vibrations at Γ", "method": {"name": "the dielectric response, starting from the crystal as relaxed in HSE06", "program": "our DFT code", "run_in": "HSE06", "by_quantity": ["birefringence: HSE06, of the electrons alone, at long wavelengths; in size", "refractive index: HSE06, of the electrons alone, at long wavelengths"], "in_general": "Perturbation theory gives the electronic permittivity and, except in most magnets, the Born charges. Where it can't take the ground state's functional, another stands in. Harmonic vibrations give the ions' part. Against measurements, r²SCAN's electronic permittivity was typically 5% off (HSE06's 2%), at worst 31% high or 66% low, and the top frequency 3%. Across 120 crystals, r²SCAN's static permittivity was typically 4% off below 20, and 21% above. Our DFT code gives the electrons' response and force constants. A repeat uses VASP. Our own scripts take slopes where runs give only forces or Berry phases, impose symmetry and sum rules, find the modes, and apply Gonze and Lee's formulas.", "caveats": ["Our DFT code calculated the response to a field and the vibrations at Γ by perturbation theory in HSE06, for the relaxed crystal. The force constants come from a coarser k-mesh than usual, and are corrected by the change that r²SCAN shows between the two. The field's k-mesh was a little too coarse. So the response is corrected by two thirds of the change that r²SCAN shows from that mesh to a converged one, since HSE06's electronic permittivity changed by about that share in our tests.", "Our PAW files hold the 4f electrons of Nd in the core, as those of a trivalent ion, so its 4f moments and levels are left out unless a method treats that shell by name."]}, "values": {"electronic_permittivity": 4.24, "static_permittivity": 23.3, "refractive_index": 2.058, "birefringence": 0.049, "lowest_optical_vibration_at_Γ_in_cm⁻¹": 91, "highest_vibration_at_Γ_without_the_longitudinal_shift_in_cm⁻¹": 674, "highest_vibration_at_Γ_with_the_longitudinal_shift_in_cm⁻¹": 674}, "structure": {"cell": {"a": 5.791, "b": 8.008, "c": 5.569}, "sites": [["Nd", "4c", 0.056, 0.25, 0.4841], ["Sc", "4a", 0, 0, 0], ["O", "4c", 0.4587, 0.25, 0.6089], ["O", "8d", 0.2003, 0.5577, 0.6993]], "relaxed_in": "HSE06", "starting_structure": "a measured one from the Crystallography Open Database"}, "notes_on_the_results": {"notes": ["Our DFT code calculated the response to a field and the vibrations at Γ by perturbation theory in HSE06, for the relaxed crystal. The force constants come from a coarser k-mesh than usual, and are corrected by the change that r²SCAN shows between the two. The field's k-mesh was a little too coarse. So the response is corrected by two thirds of the change that r²SCAN shows from that mesh to a converged one, since HSE06's electronic permittivity changed by about that share in our tests. Uncorrected, its mean is 4.21.", "Electronic permittivity ε∞, with the ions held: 4.27 along a, 4.12 along b and 4.32 along c, with a mean of 4.24. Well below the gap and above the vibrations, the mean gives a refractive index of 2.058, and the birefringence is 0.049.", "Born charges in e, as means over directions: Nd +3.94, Sc +3.89, O1 −2.63 (principal values −3.05, −2.85 and −1.99), O2 −2.60 (principal values −3.20, −2.44 and −2.16).", "Static permittivity, with the ions free and the cell held: 21.0 along a, 24.3 along b and 24.7 along c, with a mean of 23.3. Of the 19.1 that the ions add to the mean, 3.79 comes from the vibration at 143 cm⁻¹ (kinetic energy 65% O, 22% Nd and 13% Sc), 3.57 from that at 169 cm⁻¹ (54% O, 30% Nd and 15% Sc) and 2.03 from that at 196 cm⁻¹ (40% O, 36% Nd and 24% Sc). The lowest vibration that adds 0.1 or more is at 106 cm⁻¹ (82% Nd and 13% Sc), and adds 0.22. The polar vibrations' mean frequency, weighted by what each adds and taken over inverse squares, is 198 cm⁻¹.", "Optical vibrations at Γ, without the longitudinal shift, run from 91 to 674 cm⁻¹, and number 57. The lowest one's kinetic energy is 82% Nd and 13% O, and the highest one's 100% O. With the field that a long polar wave brings, the polar vibrations reach 671 cm⁻¹ at most, so the highest frequency is still the 674 of one that isn't polar."]}, "run_times": {"this_calculation": ["Our DFT code, HSE06 DFPT Γ-point phonons with their ground state (20 atoms, 18 k-points): 14 min on 16 vCPUs (AMD EPYC).", "Our DFT code, r²SCAN DFPT Γ-point phonons with their ground state, 2 runs (20 atoms): 2.1 min (36 k-points) and 2.8 min (18 k-points) on 16 vCPUs.", "Our DFT code, HSE06 single point (20 atoms, 12 k-points): 30 s on 16 vCPUs (AMD EPYC).", "Our DFT code, HSE06 DFPT permittivity and Born charges with their ground state (20 atoms, 12 k-points): 4.1 min on 16 vCPUs (AMD EPYC).", "Our DFT code, r²SCAN DFPT permittivity and Born charges with their ground state (20 atoms, 12 k-points): 2.0 min on 4 vCPUs (Intel Xeon).", "Our DFT code, r²SCAN DFPT permittivity and Born charges with their ground state (20 atoms, 36 k-points, 144-point k-mesh for the field's response in a reduced basis): 66 s on 16 vCPUs (AMD EPYC).", "Together these used 6.7 vCPU-hours."]}}